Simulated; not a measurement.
{"material": "amorphous SiO₂/largely crystalline HfO₂ with an oxide layer of 75% Sr and 25% Ta", "family": "dipole layers between amorphous silica and largely crystalline hafnia", "design": {"dopant": "Sr", "codopant": "Ta", "share": 25}, "added_cations_1e14_per_cm2": {"Sr": 5.44, "Ta": 1.81}, "method": "Learned potentials made this structure. NEP89 quenched the two films, and PET-MAD relaxed them, and then, with every mass set to 25 u, melted the middle of the stack at 5000 K, held it at 3200 K for 4.5 ps, cooled it to 1400 K in 9 ps and then to 100 K, and relaxed it. r²SCAN at 500 eV (PAW, Γ point, dipole correction) then relaxed it for up to 12 steps, towards 0.12 eV/Å. Atoms tagged 0 stayed where the potentials put them, and those tagged 2 moved as one body. The undoped stacks' and crystalline oxides' values were calculated beforehand in the DFT code, with the same PAW files. A threshold shift is the vacuum step of a blank, which is the same stack with a layer of HfO₂, less this stack's.", "check_against_measurements": "This method missed its check: for six elements, differences between mean shifts were 0.32 V off, where 0.25 was allowed and predicting no change gives 0.44. That supports a large change's direction, and not its size. The other quantities are unchecked. Measured with Sr alone, in other stacks: the most negative of five caps of unknown dose (Kirsch et al., Applied Physics Letters, 2008), whose shifts were 0.25 to 0.6 V in size (Sivasubramani et al., VLSI Symposium 2007).", "limits": "There is no silicon channel, gate metal or fixed charge, and the layer was put at the interface by hand. The potentials have no explicit long-range electrostatics. PET-MAD's energies favour large dipoles more than r²SCAN's do, so it probably exaggerates differences between layers. The slab's free faces can set its gap. The melt's height is fixed by an assumed volume for each oxide, which the added thickness mostly repeats.", "note": "This is one small glass. Its step scatters from glass to glass by 0.6 to 1.2 V, depending on the layer, so only the mean of many is a prediction. A state's shares are as the DFT code divides it among the atoms, and another division would give other shares.", "zero_of_the_shifts": "The blank only adds HfO₂ to HfO₂, which should shift nothing, yet its vacuum step lies 0.26 ± 0.05 V from that of the stack with no layer, for an unknown cause. So the zero of these shifts is unsure by about that much, and those from the blank were mostly more negative than the measured ones.", "threshold_shift_of_all_cells_V": {"mean": -0.908, "standard_error": 0.078, "cells": 128, "mean_from_the_stack_with_no_layer": -0.643}, "r2SCAN": {"vacuum_step_hafnia_less_silica_eV": -1.087, "slab_gap_eV": 3.979, "highest_filled_state_shares": {"Si": 0.0, "O": 0.95, "Hf": 0.03, "Sr": 0.02, "Ta": 0.01}, "lowest_empty_state_shares": {"Si": 0.0, "O": 0.39, "Hf": 0.6, "Sr": 0.0, "Ta": 0.0}, "threshold_shift_V": -0.708, "largest_force_left_eV_per_angstrom": 0.082, "dopants": {"Sr": {"effective_coordination_number": 5.25, "oxygen_bond_angstrom": 2.514, "share_of_its_oxygens_on_Si": 0.42, "share_of_its_oxygens_on_Hf": 0.58}, "Ta": {"effective_coordination_number": 5.34, "oxygen_bond_angstrom": 1.965, "share_of_its_oxygens_on_Si": 0.17, "share_of_its_oxygens_on_Hf": 0.75}}, "Si_O_Si_bridges": 44, "oxygens_on_one_Si": 8, "O_O_bonds": 0}, "structure_from_the_learned_potentials": {"cell_angstrom": [10.5, 10.5, 29.0], "elements": "Si O O Si O O Si O O O O O O O O O O O Si Si O Si O O O O Si Si O O Si O O Si Si O Si O Si Si O O O O Si Si O O O O O O O Si Si O O O Si Si Si O O Si O O O Si O O O Si O O O O Hf O O O O Hf O O O O Hf O O O O O O Hf O Hf O O Hf O O O O Hf Hf Hf Hf Hf O Hf Hf Hf Hf O Hf Hf Hf O Hf O O O O Hf O Hf O O O O O O O O O O Hf O O Hf O Hf O O O Sr Sr O O Ta Sr O O O Sr O Ta Sr O Sr O O O", "tags": "0010011010001101100100001001101110110010011110000110110111001001011101011112112111121122221212222122122211212111212211221112211122121222112221121111111111111111111", "positions_angstrom": [[9.808, 4.388, 5.888], [6.827, 3.411, 7.681], [8.859, 6.692, 11.863], [0.954, 9.727, 6.335], [6.502, 7.398, 5.339], [5.059, 7.345, 9.696], [3.019, 4.499, 9.141], [2.878, 5.903, 8.243], [8.793, 7.66, 9.608], [0.759, 0.532, 5.349], [5.803, 4.938, 5.891], [9.678, 7.114, 7.343], [5.536, 3.909, 12.753], [6.484, 8.235, 11.674], [9.866, 4.404, 7.502], [2.786, 8.219, 9.123], [10.246, 1.063, 11.724], [4.779, 7.23, 7.176], [6.358, 0.833, 6.323], [7.998, 8.035, 12.434], [8.28, 4.0, 5.493], [10.03, 7.358, 5.78], [0.396, 3.266, 5.395], [7.738, 0.859, 7.222], [6.055, 4.042, 10.249], [0.888, 8.255, 5.654], [6.811, 3.658, 6.085], [9.819, 6.766, 10.53], [1.247, 9.58, 11.039], [4.859, 0.7, 7.039], [10.406, 4.072, 8.996], [3.495, 8.187, 11.606], [5.021, 10.054, 10.655], [3.263, 0.778, 7.473], [5.802, 3.214, 8.878], [3.527, 4.598, 10.723], [3.914, 7.117, 8.519], [10.159, 9.804, 7.357], [4.59, 1.001, 10.058], [6.037, 6.415, 6.534], [4.265, 3.652, 8.5], [7.875, 2.052, 11.44], [5.836, 1.63, 9.24], [1.528, 3.892, 9.044], [5.048, 8.427, 10.931], [0.844, 1.93, 6.2], [7.196, 6.24, 7.693], [6.655, 10.052, 5.342], [10.175, 5.834, 5.213], [0.713, 10.02, 13.59], [9.86, 5.286, 9.934], [2.39, 1.992, 6.763], [0.895, 7.154, 10.735], [0.07, 10.015, 12.141], [7.415, 8.677, 5.736], [7.647, 7.772, 13.925], [9.765, 2.858, 9.811], [3.292, 0.868, 9.095], [9.21, 0.554, 7.869], [8.287, 7.394, 8.111], [9.152, 1.599, 10.625], [6.299, 2.237, 5.478], [8.869, 8.301, 5.092], [2.102, 8.281, 10.606], [10.222, 1.77, 7.399], [1.41, 5.624, 17.909], [4.485, 5.283, 17.987], [4.823, 3.742, 11.361], [7.6, 8.695, 7.378], [9.002, 0.454, 9.462], [2.43, 9.941, 7.003], [0.217, 4.821, 15.098], [6.324, 2.594, 19.936], [2.676, 7.887, 19.608], [6.135, 5.276, 20.199], [6.224, 8.938, 23.897], [6.074, 3.877, 18.357], [4.654, 8.153, 18.008], [2.726, 8.941, 23.899], [9.78, 2.541, 20.013], [7.959, 1.872, 14.776], [9.628, 9.559, 17.96], [10.01, 4.17, 13.827], [4.47, 6.536, 21.894], [3.413, 2.864, 16.05], [7.974, 8.135, 18.321], [4.469, 2.538, 23.471], [9.722, 6.499, 23.856], [0.972, 9.26, 22.086], [2.722, 3.686, 23.908], [7.838, 0.147, 18.358], [6.22, 1.245, 23.842], [4.13, 2.957, 18.74], [2.723, 10.375, 22.365], [0.964, 1.29, 21.886], [6.224, 10.376, 22.369], [4.468, 1.285, 21.885], [0.86, 3.664, 16.05], [9.724, 10.38, 22.372], [9.724, 8.943, 23.903], [9.694, 5.693, 20.145], [4.473, 9.258, 22.08], [7.973, 1.289, 21.889], [4.474, 7.792, 23.475], [0.874, 1.264, 19.758], [8.103, 1.545, 19.82], [0.97, 2.538, 23.476], [2.726, 3.896, 17.525], [6.217, 3.686, 23.898], [1.159, 6.536, 19.797], [7.762, 6.522, 19.693], [4.418, 1.154, 16.106], [7.975, 7.792, 23.476], [0.138, 7.731, 18.502], [6.22, 5.126, 22.375], [2.721, 5.127, 22.381], [4.41, 6.627, 19.553], [1.517, 2.727, 18.593], [0.973, 7.794, 23.481], [9.72, 1.247, 23.846], [2.776, 0.382, 20.192], [0.998, 10.261, 18.365], [9.484, 0.64, 16.619], [9.722, 5.129, 22.382], [7.976, 6.538, 21.893], [2.896, 9.406, 18.072], [9.662, 10.478, 20.164], [6.172, 0.04, 20.273], [7.973, 4.012, 22.088], [7.976, 9.261, 22.083], [2.773, 5.37, 20.26], [2.723, 6.499, 23.852], [9.888, 8.414, 16.232], [2.718, 1.244, 23.836], [0.972, 4.013, 22.094], [6.226, 6.496, 23.846], [6.225, 9.299, 18.629], [8.001, 2.662, 18.002], [4.468, 4.009, 22.083], [7.97, 2.54, 23.475], [9.72, 3.689, 23.908], [4.587, 1.416, 19.848], [4.594, 0.207, 18.228], [0.968, 6.54, 21.898], [2.256, 8.061, 16.601], [2.807, 9.184, 14.362], [6.268, 1.274, 13.067], [5.968, 2.51, 16.74], [6.377, 10.393, 16.332], [0.679, 7.077, 16.632], [7.714, 7.055, 16.094], [1.276, 6.107, 14.993], [2.83, 10.498, 16.39], [6.129, 7.789, 20.006], [9.874, 4.069, 18.116], [7.497, 5.382, 18.058], [7.618, 1.324, 16.527], [0.029, 1.7, 14.663], [4.441, 0.493, 14.283], [8.046, 4.301, 12.377], [9.101, 9.22, 12.049], [4.365, 2.108, 11.244], [9.675, 5.654, 16.129]]}, "structure_after_r2SCAN": {"cell_angstrom": [10.5, 10.5, 29.0], "elements": "Si O O Si O O Si O O O O O O O O O O O Si Si O Si O O O O Si Si O O Si O O Si Si O Si O Si Si O O O O Si Si O O O O O O O Si Si O O O Si Si Si O O Si O O O Si O O O Si O O O O Hf O O O O Hf O O O O Hf O O O O O O Hf O Hf O O Hf O O O O Hf Hf Hf Hf Hf O Hf Hf Hf Hf O Hf Hf Hf O Hf O O O O Hf O Hf O O O O O O O O O O Hf O O Hf O Hf O O O Sr Sr O O Ta Sr O O O Sr O Ta Sr O Sr O O O", "tags": "0010011010001101100100001001101110110010011110000110110111001001011101011112112111121122221212222122122211212111212211221112211122121222112221121111111111111111111", "positions_angstrom": [[9.808, 4.388, 5.888], [6.827, 3.411, 7.681], [8.832, 6.707, 11.888], [0.954, 9.727, 6.335], [6.502, 7.398, 5.339], [5.056, 7.329, 9.683], [3.003, 4.489, 9.132], [2.878, 5.903, 8.243], [8.783, 7.645, 9.609], [0.759, 0.532, 5.349], [5.803, 4.938, 5.891], [9.678, 7.114, 7.343], [5.439, 3.934, 12.776], [6.503, 8.258, 11.588], [9.866, 4.404, 7.502], [2.781, 8.218, 9.14], [10.259, 1.102, 11.638], [4.779, 7.23, 7.176], [6.358, 0.833, 6.323], [7.991, 8.087, 12.382], [8.28, 4.0, 5.493], [10.03, 7.358, 5.78], [0.396, 3.266, 5.395], [7.738, 0.859, 7.222], [6.037, 4.032, 10.264], [0.888, 8.255, 5.654], [6.811, 3.658, 6.085], [9.805, 6.771, 10.562], [1.314, 9.598, 11.159], [4.859, 0.7, 7.039], [10.387, 4.076, 9.006], [3.511, 8.157, 11.604], [4.976, 10.048, 10.639], [3.263, 0.778, 7.473], [5.8, 3.214, 8.887], [3.502, 4.605, 10.707], [3.914, 7.117, 8.519], [10.159, 9.804, 7.357], [4.581, 1.007, 10.055], [6.037, 6.415, 6.534], [4.265, 3.652, 8.5], [7.812, 1.975, 11.479], [5.828, 1.626, 9.23], [1.513, 3.869, 9.032], [5.043, 8.422, 10.906], [0.844, 1.93, 6.2], [7.196, 6.24, 7.693], [6.655, 10.052, 5.342], [10.175, 5.834, 5.213], [0.577, 10.146, 13.637], [9.908, 5.316, 9.93], [2.39, 1.992, 6.763], [0.873, 7.2, 10.766], [0.047, 10.087, 12.146], [7.415, 8.677, 5.736], [7.55, 7.946, 13.869], [9.655, 2.893, 9.795], [3.283, 0.875, 9.088], [9.21, 0.554, 7.869], [8.287, 7.394, 8.111], [9.089, 1.609, 10.617], [6.299, 2.237, 5.478], [8.869, 8.301, 5.092], [2.108, 8.288, 10.637], [10.222, 1.77, 7.399], [1.004, 5.912, 17.833], [4.061, 5.517, 17.886], [4.785, 3.751, 11.362], [7.6, 8.695, 7.378], [8.972, 0.458, 9.452], [2.43, 9.941, 7.003], [0.017, 5.045, 15.039], [5.904, 2.78, 19.814], [2.268, 8.134, 19.49], [5.72, 5.468, 20.07], [5.789, 9.111, 23.762], [5.667, 4.103, 18.257], [4.254, 8.385, 17.921], [2.291, 9.113, 23.764], [9.335, 2.693, 19.878], [7.792, 2.5, 14.657], [9.179, 9.814, 17.818], [10.059, 4.279, 13.735], [4.036, 6.708, 21.759], [2.971, 3.137, 15.935], [7.554, 8.336, 18.241], [4.034, 2.71, 23.336], [9.287, 6.672, 23.72], [0.538, 9.432, 21.95], [2.287, 3.859, 23.773], [7.303, 0.364, 18.072], [5.785, 1.417, 23.706], [3.741, 3.158, 18.604], [2.288, 10.548, 22.23], [0.53, 1.462, 21.751], [5.79, 10.548, 22.234], [4.033, 1.457, 21.75], [0.55, 3.949, 16.128], [9.289, 10.552, 22.236], [9.289, 9.115, 23.768], [9.267, 5.901, 20.02], [4.038, 9.43, 21.944], [7.538, 1.461, 21.754], [4.039, 7.964, 23.34], [0.446, 1.472, 19.619], [7.652, 1.704, 19.65], [0.535, 2.71, 23.34], [2.326, 4.163, 17.456], [5.782, 3.859, 23.763], [0.737, 6.812, 19.685], [7.352, 6.714, 19.587], [4.065, 1.488, 15.915], [7.54, 7.964, 23.341], [-0.299, 7.996, 18.404], [5.786, 5.299, 22.239], [2.286, 5.299, 22.246], [3.967, 6.839, 19.459], [1.139, 2.971, 18.566], [0.538, 7.966, 23.345], [9.286, 1.42, 23.711], [2.382, 0.552, 19.988], [0.574, 10.51, 18.193], [9.124, 0.956, 16.513], [9.288, 5.302, 22.247], [7.541, 6.71, 21.758], [2.509, 9.711, 17.968], [9.184, 10.639, 19.968], [5.782, 0.245, 20.165], [7.538, 4.184, 21.953], [7.542, 9.433, 21.948], [2.338, 5.592, 20.126], [2.288, 6.671, 23.717], [9.451, 8.644, 16.138], [2.284, 1.417, 23.701], [0.537, 4.186, 21.958], [5.791, 6.668, 23.711], [5.824, 9.449, 18.608], [7.588, 2.924, 17.918], [4.033, 4.181, 21.948], [7.536, 2.713, 23.34], [9.285, 3.861, 23.773], [4.188, 1.615, 19.698], [4.317, 0.439, 18.036], [0.534, 6.713, 21.763], [1.847, 8.362, 16.529], [2.657, 9.314, 14.298], [6.112, 1.258, 13.147], [5.592, 2.885, 16.562], [6.089, 10.985, 15.666], [0.291, 7.347, 16.541], [7.353, 7.179, 15.993], [1.046, 6.343, 14.98], [2.479, 10.8, 16.269], [5.708, 7.975, 19.966], [9.481, 4.304, 18.046], [7.104, 5.601, 17.941], [7.319, 1.763, 16.285], [0.256, 1.836, 14.861], [3.959, 0.847, 14.09], [7.971, 4.188, 12.576], [9.122, 9.238, 11.989], [4.35, 2.116, 11.226], [9.36, 5.876, 15.948]]}, "run_times": ["melt and quench of 2 cells with the learned potential PET-MAD, 64 runs (163 atoms): 2,571 to 5,003 s each on 4 vCPUs (AMD EPYC, Intel Xeon).", "r²SCAN relaxation, 128 runs (163 atoms): 130 to 856 s each on 16 vCPUs (AMD EPYC, Intel Xeon).", "HSE06 single point, 4 runs (163 atoms): 419 to 709 s each on 16 vCPUs (AMD EPYC, Intel Xeon)."]}